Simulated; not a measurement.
{"formula": "Ba2CeInSe5", "space_group": "Cmc2_1", "property": "Bader charges", "method": {"name": "r²SCAN+rVV10, with Bader's analysis of the density", "program": "our DFT code", "known_error": "In our tests on over 100 crystals, our DFT code's and VASP's mean charges of an element differed by 0.01 e in the median, and by about 0.3 e at most, in perchlorates, where our DFT code's match a calculation with all the electrons."}, "notes": ["Sites are numbered by element in the order of the structure's list, and are given only where an element's atoms differ by 0.05 e or more.", "A Bader charge is not an oxidation state: in a salt it's usually smaller, and in an alloy it also counts how the atoms share the space.", "Our own script averages the atoms' charges, and gives any maximum of the density on a bond between two like atoms of a non-metal or metalloid to those atoms.", "The remaining notes are on the crystal's structure and ground state.", "r²SCAN leaves the 4f electron of trivalent Ce at the Fermi level, which can make an insulator a metal. A partly filled 4f shell has several states in r²SCAN, and a calculation can end in one that is up to 0.1 eV per atom above the lowest.", "Beside the open 4f shell of trivalent Ce, Eu or Yb, the gap in r²SCAN+rVV10 usually opens at the 4f levels, and was 4 to 8 times too narrow in our tests on five oxides.", "r²SCAN+rVV10 can choose the wrong magnetic order, or give one to a crystal that really has none."], "caution": "The crystal's structure or ground state is in some doubt; see the notes after the results.", "values": {"mean_charges_e": {"Ba": 1.46, "Ce": 1.78, "In": 1.09, "Se": -1.16}, "charges_of_unlike_sites_e": {"Se1": -0.92, "Se2": -1.28, "Se3": -1.2, "Se4": -1.32, "Se5": -1.08}, "mean_basin_volumes_Å3": {"Ba": 27.3, "Ce": 21.3, "In": 20.2, "Se": 35.9}}, "structure": {"cell": {"a": 4.354, "b": 18.991, "c": 13.326}, "sites": [["Ba", "4a", 0, 0.1154, 0], ["Ba", "4a", 0, 0.1296, 0.3654], ["Ce", "4a", 0, 0.2095, 0.664], ["In", "4a", 0, 0.4494, 0.2452], ["Se", "4a", 0, 0.0458, 0.6338], ["Se", "4a", 0, 0.2911, 0.0171], ["Se", "4a", 0, 0.316, 0.3177], ["Se", "4a", 0, 0.3601, 0.6804], ["Se", "4a", 0, 0.4945, 0.9173]], "relaxed_in": "r²SCAN+rVV10", "starting_structure": "a calculated one from the Alexandria database"}, "ground_state": {"method": "r²SCAN+rVV10", "program": "our DFT code", "energy_above_hull_meV_per_atom": 0, "magnetic_order": "ferromagnetic", "kind_of_order_is_decided_in_this_method": false}, "notes_on_the_results": {"notes": ["The remaining notes are on the crystal's structure and ground state.", "The magnetic order is undecided, since the lowest states are too close to rank with confidence."]}, "run_times": {"this_property": ["Our DFT code, r²SCAN+rVV10 single point with Bader charges (18 atoms, 80 k-points, spin-polarised): 4.8 min on 16 vCPUs (Intel Xeon)."]}}